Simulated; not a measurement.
{"formula": "NaCeP2O7", "space_group": "Pnma", "property": "dielectric response", "method": {"name": "r²SCAN+U (U = 1 eV on Ce) finite displacements for the vibrations and the Born charges, by forces and Berry phases, and HSE06 perturbation theory for the electronic permittivity, at 0 K, in its magnetic order", "program": "dft", "known_error": "In our tests of this method on magnetic insulators in which HSE06 gave a value, most of them with a U, the electronic permittivity was typically 5% from the measured one (12 crystals, whose mean errors reached 10%), and the static one typically 7% (15, many measured at room temperature, whose mean errors reached 21%)."}, "notes": ["Perturbation theory here doesn't take r²SCAN with spin, so the electronic permittivity is HSE06's, on the same structure.", "The indices and the reflectance, at normal incidence, hold well below the gap and above the vibrations, and the polarisability is by Clausius and Mossotti's relation. A single permittivity is a mean over directions, and the single index and the reflectance follow from the mean electronic permittivity. The principal indices are listed lowest first, and the birefringence is their spread.", "Tensors have x along a and y in the plane of a and b, and a Born tensor is that of the atom at its site's listed position, with a row for each direction of the field. An element's sites are numbered in the structure's order.", "The listed frequencies are harmonic, at Γ and transverse, with each degenerate set given once, and a negative one is imaginary. Stability away from Γ wasn't calculated.", "The remaining notes are on the crystal's structure and ground state.", "In our tests on UO₂, CeO₂ and CeF₃, the gap in r²SCAN+U was about 1 to 3 eV too narrow (against the measured gaps in Chen and Kaltsoyannis, J. Phys. Chem. C 126, 11426, 2022; Lukens et al., Chemical Science, 2023; and Itoh et al., Journal of Luminescence, 2009).", "r²SCAN+U can choose the wrong magnetic order, or give one to a crystal that really has none."], "caution": "The crystal's structure or ground state is in some doubt; see the notes after the results.", "values": {"static_permittivity": null, "electronic_permittivity": 2.72, "ionic_permittivity": null, "refractive_index": 1.65, "principal_refractive_indices": [1.63, 1.65, 1.665], "birefringence": 0.035, "reflectance_below_the_gap": 0.06, "electronic_polarisability_Å3_per_formula_unit": 12.6, "static_permittivity_tensor": null, "electronic_permittivity_tensor": [[2.66, 0, 0], [0, 2.77, 0], [0, 0, 2.72]], "born_charges_e": [{"site": "Na", "mean": 1.14, "tensor": [[1.18, 0, -0.01], [0, 1.08, 0], [-0.05, 0, 1.16]]}, {"site": "Ce", "mean": 4.25, "tensor": [[4.01, 0, 0.23], [0, 4.5, 0], [-0.11, 0, 4.25]]}, {"site": "P1", "mean": 3.36, "tensor": [[3.25, 0, 0.53], [0, 3.73, 0], [0.21, 0, 3.08]]}, {"site": "P2", "mean": 3.67, "tensor": [[3.19, 0, -0.15], [0, 3.57, 0], [0.17, 0, 4.24]]}, {"site": "O1", "mean": -1.68, "tensor": [[-2.08, 0, -0.9], [0, -0.96, 0], [-0.92, 0, -2.0]]}, {"site": "O2", "mean": -1.93, "tensor": [[-1.06, 0, 0.22], [0, -1.19, 0], [0.4, 0, -3.55]]}, {"site": "O3", "mean": -1.62, "tensor": [[-2.06, 0, 0.05], [0, -1.72, 0], [0.01, 0, -1.09]]}, {"site": "O4", "mean": -1.82, "tensor": [[-1.98, 0.22, -0.03], [0.41, -2.33, -0.45], [0.1, -0.47, -1.15]]}, {"site": "O5", "mean": -1.77, "tensor": [[-1.24, -0.37, -0.21], [-0.31, -2.18, -0.75], [-0.08, -0.67, -1.9]]}], "infrared_active_frequencies_cm-1": [-12, 89, 106, 118, 118, 128, 129, 152, 153, 161, 175, 177, 182, 191, 193, 219, 223, 225, 246, 266, 301, 309, 317, 328, 351, 442, 461, 477, 519, 527, 531, 543, 549, 561, 609, 626, 746, 749, 940, 947, 1002, 1002, 1050, 1053, 1055, 1081, 1135, 1155, 1192, 1225], "permittivity_that_each_adds": null, "other_optical_frequencies_cm-1": [-65, -62, -16, 45, 46, 48, 53, 72, 81, 83, 91, 91, 95, 101, 116, 124, 137, 139, 142, 144, 148, 154, 158, 162, 164, 164, 173, 174, 181, 197, 207, 214, 223, 227, 228, 249, 271, 299, 310, 310, 313, 319, 327, 363, 445, 453, 454, 467, 478, 516, 517, 523, 523, 532, 547, 557, 566, 570, 581, 610, 622, 769, 773, 927, 944, 999, 999, 1055, 1057, 1057, 1072, 1072, 1079, 1085, 1088, 1128, 1142, 1156, 1203], "highest_polar_longitudinal_frequency_cm-1": 1231}, "structure": {"cell": {"a": 8.594, "b": 5.3, "c": 12.707}, "sites": [["Na", "4c", 0.1183, 0.25, 0.0781], ["Ce", "4c", 0.1845, 0.25, 0.7635], ["P", "4c", 0.0142, 0.25, 0.3184], ["P", "4c", 0.2649, 0.25, 0.4671], ["O", "4c", 0.0824, 0.25, 0.4357], ["O", "4c", 0.2655, 0.25, 0.5859], ["O", "4c", 0.3394, 0.25, 0.1767], ["O", "8d", 0.0704, 0.0077, 0.2652], ["O", "8d", 0.1608, 0.5136, 0.9217]], "relaxed_in": "r²SCAN+U (U = 1 eV on Ce)", "starting_structure": "a calculated one from the Materials Project"}, "ground_state": {"method": "r²SCAN+U", "program": "dft", "energy_above_hull_meV_per_atom": 1, "magnetic_order": "ferromagnetic", "kind_of_order_is_decided_in_this_method": false}, "notes_on_the_results": {"notes": ["The static permittivity is too unsure to count as a result. A vibration at Γ is imaginary, at 65i cm⁻¹, so in r²SCAN+U the crystal would distort, unless zero-point motion or heat holds it. The ions' response holds only at a minimum. Moving the atoms along the vibration at 65i cm⁻¹ would lower the space group to P2_12_12_1. From the electrons and the real vibrations alone, the static permittivity would be 8.73 along a, 15.1 along b and 7.73 along c, with a mean of 10.5. That leaves out a polar vibration that came out imaginary or at zero, so a real crystal's value may be far higher for a field along that vibration's dipole.", "The lowest optical vibration's kinetic energy is 78% O and 15% Ce, and the highest one's 58% O and 42% P.", "By site, the lowest vibration's kinetic energy is 31% O3, 29% O4 and 15% Ce.", "The structure's symmetry forbids piezoelectricity.", "For comparison, the crystal was relaxed again and calculated wholly in PBEsol, with a U of 4 eV on Ce. Its volume there is the same. Its gap on the k-mesh is then 3.94 eV. That gives a mean electronic permittivity of 2.98 and no firm static one, with the lowest vibration at 50i cm⁻¹. That relaxation, and any run in PBEsol with phonons or Berry phases, count in this record's times, but not in its values.", "The remaining notes are on the crystal's structure and ground state.", "The magnetic order is undecided, since the lowest states are too close to rank with confidence.", "The gap depends on the order: in r²SCAN+U and on the same k-points, another state, with opposed spins and no net moment, has a gap that is 0.07 eV wider."]}, "run_times": {"this_property": ["r²SCAN+U finite-difference Γ-point phonons with their ground state (44 atoms, 36 k-points, spin-polarised): 4.0 h on 16 vCPUs (Intel Xeon).", "r²SCAN+U single point with Berry-phase polarisation, 41 runs (44 atoms, 72 k-points, spin-polarised): 5.2 to 26 min each on 16 vCPUs, summing to 8.9 h.", "HSE06 single point (44 atoms, 8 k-points, spin-polarised): 11 min on 16 vCPUs (AMD EPYC).", "HSE06 DFPT permittivity and Born charges with their ground state (44 atoms, 8 k-points, spin-polarised): 57 min on 32 vCPUs (Intel Xeon).", "PBEsol+U single point, 2 runs (44 atoms, 24 k-points, spin-polarised): 1.8 to 8.7 min each on 4 vCPUs (Intel Xeon).", "PBEsol+U single point (44 atoms, 60 k-points, spin-polarised): 34 s on 16 vCPUs (AMD EPYC).", "PBEsol+U search for the lowest filling of the orbitals (44 atoms, 6 k-points, spin-polarised, light settings): 6.3 min on 4 vCPUs (Intel Xeon).", "PBEsol+U relaxation (44 atoms, 24 k-points, spin-polarised, 9 steps): 5.5 min on 16 vCPUs (Intel Xeon).", "PBEsol+U single point with band energies, 2 runs (44 atoms, 60 k-points, spin-polarised): 36 s (bands at 16 k-points) and 57 s (bands at 44 k-points) on 16 vCPUs (AMD EPYC).", "PBEsol+U DFPT Γ-point phonons, permittivity and Born charges with their ground state (44 atoms, 24 k-points, spin-polarised): 75 min on 16 vCPUs (AMD EPYC).", "Together these used 263 vCPU-hours."]}}